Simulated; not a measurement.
{"formula": "Sr2AuGa7", "space_group": "P-4m2", "property": "optical response and colour of a metal", "method": {"name": "r²SCAN", "program": "dft", "known_error": "In our tests on 21 metals, its reflectance near 633 nm missed the measured one by 4 percentage points in the median, but by 19 to 28 in copper, TiN and AuAl₂, and in an earlier test by 38 in VN."}, "notes": ["The spectrum is that of independent particles, without local fields or spin–orbit coupling. The free electrons' damping isn't calculated, but taken as 0.1 eV. The transitions between bands are smeared by 0.1 eV, and their lifetimes, which would smooth peaks and dips, are left out.", "A reflectance is a flat surface's at normal incidence, and the colour is that of its mirror reflection in daylight. They and ε are means over polarisations. The film is free-standing and has that mean ε, and the sunlight is AM1.5G. The sphere is far smaller than the wavelength, and a value for a range is a mean over photon energy.", "The lowest plasmon is taken as the first energy at which ε₁ rises through zero with an ε₂ under 2, or under 5 if that zero is sharp. The strongest peak of energy loss can lie far higher. Over 8 eV ε₁ often grazes zero, so the plasmon can be many eV wide, and another zero could have counted. Its energy hasn't been tested against measurement."], "structure": {"cell": {"a": 4.411, "c": 10.77}, "sites": [["Sr", "2g", 0, 0.5, 0.2494], ["Au", "1a", 0, 0, 0], ["Ga", "1b", 0.5, 0.5, 0], ["Ga", "1c", 0.5, 0.5, 0.5], ["Ga", "1d", 0, 0, 0.5], ["Ga", "2g", 0, 0.5, 0.6325], ["Ga", "2g", 0, 0.5, 0.868]], "relaxed_in": "r²SCAN", "starting_structure": "a calculated one from the Alexandria database"}, "values": {"unscreened_plasma_energy_of_free_electrons_eV": 4.86, "least_unscreened_plasma_energy_over_polarisations_eV": 3.21, "polarisation_of_plasmon_and_onset": "across c", "lowest_plasmon_eV": 12.85, "interband_onset_eV": null, "reflectance_percent": {"450 nm": 58, "550 nm": 59, "633 nm": 59, "650 nm": 59}, "permittivity_at_633_nm": {"ε1": -1.7, "ε2": 27}, "interband_ε2": {"0.5 eV": 59, "0.75 eV": 33, "1 eV": 20, "1.25 eV": 19, "1.5 eV": 17, "2 eV": 26, "3 eV": 17, "5 eV": 5.5}, "plasmonic_quality_−ε1/ε2_at_633_nm": 0.06, "colour_CIELAB": {"L*": 81, "a*": 0, "b*": 1, "C*": 1}, "sunlight_absorbed_by_an_opaque_piece_percent": 38, "daylight_through_a_10_nm_film_percent": 19, "width_of_hyperbolic_range_eV": 0.0, "absorption_of_a_small_sphere_in_water_um2_per_um3": {"400 to 700 nm": 13, "700 to 1350 nm": 5.9}, "mean_interband_ε2_from_800_to_2500_nm": 26}, "ground_state": {"method": "r²SCAN", "program": "dft", "energy_above_hull_meV_per_atom": 20, "magnetic_order": "none"}, "notes_on_the_results": {"notes": ["The free electrons' plasma energy is 4.86 eV (5.5 across c and 3.2 along c). The plasmon is given for light polarised across c, where the crystal conducts best. That polarisation's ε₁ first rises through zero at 1.45 eV, but with an ε₂ of 16 that is too damped to count as a plasmon. The lowest zero that is sharp, or has little loss, is the plasmon at 12.85 eV.", "Up to 8 eV, the mean ε₂ of the transitions between bands has a local peak of 27 at 1.9 eV. For light polarised across c, the ε₂ of the transitions between bands is already over 1 at 0.3 eV, the lowest energy that is looked at, so no onset is given. A clear window, in which it stays under 1 just above the plasmon, is looked for only where the plasmon lies under 5 eV.", "At 633 nm, by axis, ε is −3.8 + 30i across c and 2.6 + 22i along c. Depending on the polarisation, it reflects 62% across c and 53% along c, a contrast of 9 points.", "Between 0.5 and 5 eV, a small sphere of it in water absorbs with its most prominent peak at 1.42 eV, where its cross-section for each volume is 8.9 μm² per μm³ and ε is −2.2 + 15i for the polarisation that absorbs most. By 5 eV that cross-section has risen further, to 93. The sphere's plasmon needs ε₁ near −3.5 and a small ε₂.", "From 1.84 eV to 2.49 eV, ε₁ is negative for one polarisation and positive for another, and that is the widest of several such stretches. But to count as hyperbolic it has to be larger in size than ε₂ in both, and no such range is 0.05 eV wide. Within that stretch it comes nearest at 2.24 eV, where ε is −7.3 + 23i across c and 2.6 + 21i along c.", "The remaining notes are on the crystal's structure and ground state.", "Another structure of this formula, one built by analogy with a form of Ca₂AuGa₇, in space group P4mm, lies 19 meV per atom below the crystal."]}, "run_times": {"this_property": ["r²SCAN single point with independent-particle optics (10 atoms, 294 k-points, 147-point k-mesh for the optics, 136 bands, k·p interpolation between the k-points): 82 s on 4 vCPUs (AMD EPYC)."]}}